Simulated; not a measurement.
{"molecule": "ZnMe(NHtBu)", "what": "The cross section and rate for the ionisation of (tert-butylamido)(methyl)zinc by electrons, with its polarisability, in the gas", "formula": "C5H13NZn", "ligands": {"Me": "methyl", "NHtBu": "tert-butylamido"}, "about": "Each species is calculated as one molecule in vacuum, in its lowest form found. Molecules are chosen to fill series, and some have never been made.", "series": ["The ions of MMe(NHtBu), in the gas", "The ions of Zn(NHtBu)X, in the gas", "The ions of ZnMeX, in the gas", "The ions of ZnMe₂₋ₙ(NHtBu)ₙ, in the gas"], "method": {"structure": "The lowest form found of the neutral, a singlet, from starts that the learned potential OrbMol-v2 proposed. It was relaxed in ωB97X-D3(BJ), in PySCF.", "cross_section": "The binary-encounter-Bethe (BEB) model of Kim and Rudd (Phys. Rev. A 50, 3954), a formula with no fitted constant, on the binding and kinetic energies of Hartree–Fock orbitals from PySCF 2.15.1. Those are in def2-TZVP. The level with the largest share (99%) of the orbital that ωB97X-D3(BJ)'s ion lacks is moved to ωB97M-V's vertical ionisation energy, as is any that lies above that, and the others keep Hartree–Fock's energies, which are often too deep. The rates depend strongly on those levels, so they're rougher than the peak. It's the total over all the ions that a collision gives, but leaves out excitation followed by autoionisation. Orbitals of like energies are listed together. Atoms beyond Ne have that basis uncontracted, and SBKJC core potentials, after Huo and Kim (Chem. Phys. Lett. 319, 576). Ionisation from those cores is left out.", "on_G₀W₀'s_levels": "The same sum, on ωB97X-D3(BJ)'s orbitals in that basis, with their binding energies from PySCF's G₀W₀ (density-fitted, by analytic continuation), and with no level moved. Each estimates a band of the photoelectron spectrum, without spin–orbit coupling, though beyond about 20 eV a real band often breaks up into satellites. Levels that DFT puts deeper than 40 eV only keep DFT's energies, and are marked so. A level's make-up is Löwdin's, in the free atoms' orbitals.", "dipole_and_polarisability": "ωB97M-V without its VV10 term, in PySCF, with all electrons in x2c-TZVPPall and diffuse functions. The polarisability is the electronic part alone, from the dipole in small static fields."}, "checks_against_measurements": ["On 13 measured peak cross sections of main-group molecules (etchants, CO2 and halides of Si, Ga, Ge and Sn), BEB on Hartree–Fock's levels is off by a mean of 1.54 Å² (20.6%), and it misses the limits that were set beforehand (20% in values, 50% in their differences, and 85% of those with the right sign). Its mean signed error is -9.8%, and its largest is 3.71 Å². Its differences between related molecules are 38% off, and 10 of the 11 that are clearly not zero have the right sign. On those 13, BEB on G₀W₀'s levels is off by 22.7%, and misses the limits too. On 7 more (alcohols, oxides of nitrogen and C2H2), which are too few to judge, the two are off by 12.5% and 20.6%, or 16.1% and 19.5% with a rough value for SiMe4.", "The rates, and the cross sections away from the peak, aren't checked.", "On 240 measured photoelectron bands up to 20 eV, of 50 small closed-shell molecules with no metal (matched in order), G₀W₀ is off by a mean of 0.24 eV (1.6%) and at most 1.0 eV, which passes the limit of 3% that was set beforehand. On 58 measured first bands of closed shells, many with heavy atoms, G₀W₀ is off by a mean of 0.15 eV (1.3%) and at most 0.5 eV, which passes the limit of 3% that was set beforehand. Radicals' aren't checked.", "On 16 measured polarisabilities (of hydrides, halides, three metallocenes and OsO4), ωB97M-V is off by a mean of 0.31 Å³ (3.6%), which passes the limit of 6% that was set beforehand, as do its trends. It had no case like this one, so this counts as unchecked."], "vertical_ionisation_energy_eV": {"ωB97M-V": 7.86, "PBE0-D3(BJ)": 7.69, "r²SCAN-D4": 7.64, "B2GP-PLYP-D3(BJ)": 7.85}, "Hartree–Fock_orbitals_[binding_eV,kinetic_eV,electrons]": [[9.1, 45.9, 2, "moved to the ionisation energy"], [10.6, 32.4, 2], [12.1, 40.5, 2], [12.7, 33.8, 2], [12.9, 40.4, 2], [13.8, 28.3, 2], [13.8, 37.4, 2], [14.2, 28.9, 4], [14.5, 27.0, 2], [14.9, 30.3, 2], [16.2, 34.2, 2], [16.3, 26.9, 2], [17.0, 33.9, 2], [19.8, 73.9, 2], [20.9, 237.1, 2], [21.2, 293.6, 8], [24.6, 42.1, 2], [25.1, 34.8, 4], [27.2, 45.5, 2], [31.4, 43.1, 2], [105.7, 151.2, 6], [157.9, 79.2, 2], [305.1, 435.9, 10], [421.7, 601.9, 2]], "BEB_cross_section_Å²": {"8 eV": 0.0238, "10 eV": 0.4, "12 eV": 0.91, "15 eV": 2.45, "20 eV": 6.45, "30 eV": 12.4, "50 eV": 17.5, "70 eV": 18.7, "100 eV": 18.4, "200 eV": 15.0, "500 eV": 9.12, "1000 eV": 5.65}, "its_peak": {"eV": 78, "Å²": 18.8}, "BEB_rate_coefficient_for_Maxwellian_electrons_m³_per_s": {"kT = 2 eV": {"value": 5.8e-16, "with_the_methods'_highest_and_lowest_ionisation_energies": [5.8e-16, 6.4e-16]}, "kT = 3 eV": {"value": 3.9e-15, "with_the_methods'_highest_and_lowest_ionisation_energies": [3.9e-15, 4.2e-15]}, "kT = 5 eV": {"value": 2.4e-14, "with_the_methods'_highest_and_lowest_ionisation_energies": [2.4e-14, 2.5e-14]}, "kT = 10 eV": {"value": 1.3e-13, "with_the_methods'_highest_and_lowest_ionisation_energies": [1.3e-13, 1.3e-13]}}, "on_G₀W₀'s_levels": {"G₀W₀_levels_[binding_eV,kinetic_eV,electrons,make-up]": [[8.1, 49.8, 2, "81% N 2p"], [10.2, 35.4, 2, "66% C 2p"], [11.4, 43.4, 2, "57% C 2p"], [11.9, 34.8, 2, "67% C 2p, 26% H 1s"], [12.1, 49.6, 2, "40% C 2p, 25% N 2p"], [12.9, 43.9, 2, "41% C 2p, 31% H 1s"], [13.0, 29.1, 2, "57% C 2p, 42% H 1s"], [13.5, 39.0, 4, "56% C 2p, 38% H 1s"], [13.7, 27.5, 2, "59% C 2p, 35% H 1s"], [14.0, 39.3, 2, "52% C 2p, 30% H 1s"], [15.0, 55.2, 2, "57% C 2p, 23% H 1s"], [15.1, 32.4, 2, "64% C 2p, 26% H 1s"], [15.6, 83.2, 2, "44% C 2p, 20% H 1s"], [16.6, 294.4, 6, "97% Zn 3d"], [16.7, 221.0, 4, "72% Zn 3d"], [18.2, 52.9, 2, "25% H 1s, 24% C 2p"], [21.9, 36.4, 4, "50% C 2s, 36% H 1s"], [22.3, 35.5, 2, "47% C 2s, 32% H 1s"], [23.6, 45.2, 2, "29% C 2s, 27% N 2s"], [26.8, 43.2, 2, "39% C 2s, 31% N 2s"], [90.1, 150.6, 6, "100% Zn 3p", "DFT's"], [137.4, 78.8, 2, "99% Zn 3s", "DFT's"], [279.3, 435.5, 10, "99% C 1s", "DFT's"], [390.8, 601.4, 2, "100% N 1s", "DFT's"]], "BEB_cross_section_Å²": {"10 eV": 0.318, "12 eV": 0.912, "15 eV": 2.92, "20 eV": 7.27, "30 eV": 13.6, "50 eV": 19.0, "70 eV": 20.3, "100 eV": 20.0, "200 eV": 16.4, "500 eV": 10.1, "1000 eV": 6.26}, "its_peak": {"eV": 78, "Å²": 20.4}, "BEB_rate_coefficient_for_Maxwellian_electrons_m³_per_s": {"kT = 2 eV": 5.9e-16, "kT = 3 eV": 4.3e-15, "kT = 5 eV": 2.7e-14, "kT = 10 eV": 1.4e-13}, "agreement": "Its first level, at 8.08 eV, is 3% above ωB97M-V's vertical ionisation energy. Its peak is 8% above that on Hartree–Fock's levels, and its rate at kT = 3 eV is 9% above theirs."}, "in_ωB97M-V": {"dipole_moment_D": 0.13, "mean_polarisability_Å³": 14.7}, "atoms_in_ωB97X-D3(BJ)_Å": "Zn 0.000 0.000 0.000; C -1.640 0.772 -0.667; H -2.240 1.209 0.148; H -2.263 0.021 -1.179; H -1.426 1.577 -1.390; C 3.467 -1.863 -0.395; C 2.869 -0.525 0.072; C 2.741 0.420 -1.127; C 3.795 0.110 1.124; N 1.536 -0.733 0.631; H 4.479 -1.735 -0.814; H 2.823 -2.322 -1.161; H 3.538 -2.566 0.452; H 3.718 0.616 -1.595; H 2.084 -0.019 -1.899; H 2.320 1.391 -0.813; H 3.388 1.078 1.455; H 4.812 0.270 0.729; H 3.875 -0.544 2.008; H 1.553 -1.347 1.432", "run_times": ["ωB97X-D3(BJ) relaxations of a neutral species, with its vibrations, and its single points in four functionals and with spin–orbit coupling, and its ions at that structure, its Hartree–Fock orbitals and its dipole in small fields, in PySCF (20 atoms): 767 s on 8 vCPUs (AMD EPYC).", "ωB97X-D3(BJ) single points of a neutral and its cation, with the neutral's Hartree–Fock orbitals and G0W0 levels, in PySCF (20 atoms): 148 s on 8 vCPUs (AMD EPYC)."]}